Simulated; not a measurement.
{"formula": "Ni5Pt6Zn", "space_group": "Immm", "property": "plasma frequency and Fermi velocity", "method": {"name": "r²SCAN", "program": "The DFT code and BoltzTraP2 26.3.1", "known_error": "In our tests on 28 metals, its plasma frequencies missed the measured ones by 13% in the median and were mostly too high, most of all in the magnets Fe and FeSn, at 1.7 and 2.6 times the measured."}, "notes": ["BoltzTraP2 interpolated the bands from 12423 irreducible k-points. The sums over the Fermi surface are at 300 K, without spin–orbit coupling. The plasma frequency is Drude's, unscreened. All electrons are taken to have one mean free path λ, which isn't calculated. Correlations that make electrons heavier are left out.", "These are the figures of the magnetic order that is given, and can change much with that order.", "The remaining notes are on the crystal's structure and ground state.", "r²SCAN can give a metal moments that are too large, or that the real one lacks, and can choose the wrong order."], "values": {"plasma_frequency_eV": 5.47, "rms_fermi_velocity_1e5_m_per_s": 4.38, "resistivity_times_mean_free_path_1e-16_ohm_m2": 9.32, "lowest_plasma_frequency_eV": 5.16, "highest_plasma_frequency_eV": 5.71, "resistivity_times_mean_free_path_along_best_axis_1e-16_ohm_m2": 8.38, "resistivity_times_mean_free_path_along_worst_axis_1e-16_ohm_m2": 10.5, "spin_polarisation_of_current_percent": 51}, "structure": {"cell": {"a": 3.862, "b": 7.142, "c": 11.575}, "sites": [["Ni", "2a", 0, 0, 0], ["Ni", "4i", 0, 0, 0.3331], ["Ni", "4j", 0.5, 0, 0.1687], ["Pt", "4h", 0, 0.2563, 0.5], ["Pt", "8l", 0, 0.2473, 0.1676], ["Zn", "2d", 0.5, 0, 0.5]], "relaxed_in": "r²SCAN", "starting_structure": "a calculated one from the Alexandria database"}, "ground_state": {"method": "r²SCAN", "program": "dft", "energy_above_hull_meV_per_atom": 8, "magnetic_order": "ferromagnetic"}, "notes_on_the_results": {"notes": ["The plasma frequency is 5.71 eV along a, 5.52 along c and 5.16 along b, with a root mean square of 5.47.", "The resistivity times λ is 8.38 × 10⁻¹⁶ Ω m² along a, 9.30 along c and 10.5 along b, with a harmonic mean of 9.32.", "The mean plasma frequency is 4.74 eV for the majority spin and 2.72 eV for the minority spin, which add in squares. In these sums the two spins have 0.16 and 0.63 states per eV and atom, with root-mean-square velocities of 8.48 and 2.44 × 10⁵ m/s. With one relaxation time, the current's spin polarisation is 51%, in favour of the majority spin."]}, "run_times": {"this_property": ["r²SCAN single point with band energies, 60 runs (12 atoms, 540 k-points, spin-polarised): from 21 s (bands at 93 k-points) to 1.9 min (bands at 365 k-points) on 16 vCPUs, summing to 71 min.", "BoltzTraP2, band interpolation and Boltzmann transport, 4 runs (12 atoms): from 24 s (20 bands, 93 irreducible k-points) to 51 s (21 bands, 1,513 irreducible k-points) on 4 vCPUs (AMD EPYC), summing to 2.4 min.", "BoltzTraP2, band interpolation and Boltzmann transport, 2 runs (12 atoms, 21 bands): 1.7 min (4,246 irreducible k-points) and 9.6 min (12,423 irreducible k-points) on 32 vCPUs.", "Together these used 25 vCPU-hours."]}}